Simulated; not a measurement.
{"material": "amorphous Ba₀.₈Ti₀.₂O₁.₂ on 4H-SiC", "family": "amorphous insulators on GaN and silicon carbide", "design": {"channel": "4H-SiC", "host": "Ba", "guest": "Ti", "share": 0.2, "nitrogen": 0}, "what": "band alignment of amorphous Ba₀.₈Ti₀.₂O₁.₂ on 4H-SiC(0001)", "method": "The line-up is the mean of 10 stacks in r²SCAN, and the insulator's edges are the median of 6 vibrating cells in dielectric-dependent PBE0. All were quenched with the learned potential PET-MAD. The channel's edges are HSE06's, with spin–orbit coupling. The code is our DFT code, but for the channel's lattice and spin–orbit shift and the permittivity, which are VASP's. The interfaces are abrupt, with no interlayer. A stack has a gap if r²SCAN gives it over 0.3 eV at its one k-point. The others are averaged in, and the barriers are unsound if they are the majority. The optical permittivity is from r²SCAN in VASP.", "check_against_measurements": {"summary": "Barriers for holes were compared with 18 photoemission values from three groups, mostly of simple oxides on GaN. A change of insulator within one group's values was 0.63 eV off, against 1.03 eV for predicting no change, but among the metal oxides alone it was hardly better than predicting no change. Barriers for electrons failed the same check (1.6 eV off, no better than no change), and oxynitrides, the interface's own dipole and the other properties are unchecked.", "properties": {"barrier for holes": {"bar": "missed, with an error in a change of 0.63 eV, where 0.5 was allowed and predicting no change gives 1.03", "least_change_taken_as_resolved": "0.65 eV"}}, "failed": {"barrier for electrons": "an error in a change of 1.63 eV, against a bar of 0.50 and 1.60 for predicting no change"}}, "known_limit": "Against 12 measured cases on GaN and SiC, ten of this method's conduction edges were within about 0.8 eV, as often high as low. MgO's was about 3 eV too low, and that of an oxide of Al and Ti 1.5 eV too high. So a change in the barrier for electrons between insulators was no better than predicting none.", "caveats": ["By our own rule, a cell is partly crystallised if its cations' strongest Bragg peak is over half a perfect crystal's. Glassy ones have 0.15 to 0.4 of it, and some lie between.", "The hybrid's gaps of these glasses can miss those of real films by about 2 eV either way. Silica's is 9.9 eV against a measured 8.9 (Afanas'ev and Stesmans, 2000), and MgO's barriers on GaN are 2.3 eV for holes and 0.1 for electrons, against a measured 1.2 and 2.8 (Supardan and colleagues, 2019)."], "percent_of_stacks_with_a_gap": 100.0, "channel_gap_ev": 3.137, "values": {"electron_barrier_ev": 0.366, "hole_barrier_ev": 1.143, "insulator_gap_ev": 4.646, "density_g_cm3": 4.785, "optical_permittivity": 3.416}, "standard_errors_of_sampling": {"electron_barrier_ev": 0.184, "hole_barrier_ev": 0.174, "insulator_gap_ev": 0.12, "density_g_cm3": 0.053, "optical_permittivity": 0.033}, "partly_crystallised_but_counted_with_the_rest": {"stacks": "0 of 10", "cells_of_the_glass": "0 of 6"}, "definitions": "The barrier for holes is the channel's valence edge less the insulator's, and that for electrons is the insulator's conduction edge less the channel's. By our own rule, the glass's valence edge passes over one filled level for every 20 anions, which in oxides usually puts it 0.2 to 0.7 eV under the highest, and with nitrogen can put it further. Its conduction edge passes over up to as many empty levels that are spread over fewer than ten atoms.", "run_times": ["r²SCAN and HSE06 on the channel's crystal in our DFT code (8 atoms): 8 s on 16 vCPUs (Intel Xeon).", "melt, quench and vibrations of the glass with PET-MAD, 6 runs (88 atoms): 567 to 1,671 s each on 4 vCPUs (AMD EPYC, Intel Xeon).", "r²SCAN relaxation of the glass in our DFT code, 6 runs (88 atoms): 471 to 1,022 s each on 16 vCPUs (Intel Xeon).", "levels of the glass in our DFT code, once with HSE06 and twice with dielectric-dependent PBE0, 6 runs (88 atoms): 453 to 738 s each on 16 vCPUs (Intel Xeon).", "melt and quench of the insulator on the channel with PET-MAD, 10 runs (268 atoms): 970 to 1,612 s each on 16 vCPUs (AMD EPYC).", "r²SCAN relaxation of the stack in our DFT code, 10 runs (364 atoms): 248 to 932 s each on 16 vCPUs (AMD EPYC, Intel Xeon)."]}